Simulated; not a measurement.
{"formula": "Pd4Au2Al", "space_group": "P1", "property": "Bader charges", "method": {"name": "r²SCAN, with Bader's analysis of the density", "program": "our DFT code", "known_error": "In our tests on over 100 crystals, our DFT code's and VASP's mean charges of an element differed by 0.01 e in the median, and by about 0.3 e at most, in perchlorates, where our DFT code's match a calculation with all the electrons."}, "notes": ["Sites are numbered by element in the order of the structure's list, and are given only where an element's atoms differ by 0.05 e or more.", "A Bader charge is not an oxidation state: in a salt it's usually smaller, and in an alloy it also counts how the atoms share the space.", "Our own script averages the atoms' charges, and gives any maximum of the density on a bond between two like atoms of a non-metal or metalloid to those atoms.", "Electrons between the atoms, as in an electride, count as an atom's unless the density has a maximum there.", "The values leave out spin–orbit coupling."], "structure": {"cell": {"a": 5.527, "b": 6.493, "c": 7.035, "alpha": 113.71, "beta": 99.71, "gamma": 102.03}, "sites": [["Pd", "1a", 0, 0, 0], ["Pd", "1a", 0.0043, 0.7447, 0.5774], ["Pd", "1a", 0.2511, 0.6286, 0.8798], ["Pd", "1a", 0.3682, 0.436, 0.1536], ["Pd", "1a", 0.4, 0.1991, 0.7385], ["Pd", "1a", 0.5232, 0.759, 0.6221], ["Pd", "1a", 0.6315, 0.3062, 0.4261], ["Pd", "1a", 0.8603, 0.4318, 0.1251], ["Au", "1a", 0.1356, 0.3225, 0.4363], ["Au", "1a", 0.2504, 0.8733, 0.3052], ["Au", "1a", 0.7315, 0.8577, 0.2552], ["Au", "1a", 0.8916, 0.177, 0.7131], ["Al", "1a", 0.5007, 0.0472, 0.0065], ["Al", "1a", 0.7439, 0.5786, 0.8379]], "relaxed_in": "r²SCAN", "starting_structure": "a calculated one from the Alexandria database"}, "values": {"mean_charges_e": {"Pd": -0.36, "Au": -0.23, "Al": 1.9}, "charges_of_unlike_sites_e": {"Pd1": -0.48, "Pd2": -0.07, "Pd3": -0.5, "Pd4": -0.2, "Pd5": -0.49, "Pd6": -0.4, "Pd7": -0.34, "Pd8": -0.4, "Au1": -0.14, "Au2": -0.16, "Au3": -0.35, "Au4": -0.29}, "mean_basin_volumes_Å3": {"Pd": 16.6, "Au": 17.8, "Al": 6.4}}, "ground_state": {"method": "r²SCAN", "program": "our DFT code", "energy_above_hull_meV_per_atom": 37, "magnetic_order": "none"}, "run_times": {"this_property": ["Our DFT code, r²SCAN single point with Bader charges (14 atoms, 441 k-points): 44 s on 16 vCPUs (AMD EPYC)."]}}